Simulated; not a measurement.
{"formula": "Sr2MnUO6", "space_group": "P2_1/c", "property": "magnetic ground state among collinear orders", "method": {"name": "r²SCAN+U (U = 1.7 eV on Mn and 1 eV on uranium)", "program": "dft", "known_error": "On oxides and halides with a U in our tests, it told rightly whether a magnet has a net moment or is an antiferromagnet in 158 of 184, missed measured ordered moments by 0.3 μB on average, and gave an order to 10 of 11 that really have none."}, "notes": ["The moments are spins alone, and a site's is that within a sphere whose radius is about 0.4 of its atom's shortest bond.", "The values with spin–orbit coupling rest on a further run, with no atom moved and the spins started along c. All the others leave it out.", "In our tests on oxides of divalent Mn or Ni, the gap in r²SCAN with a U was mostly too narrow, by up to 1.8 eV."], "caution": "Some of these results are doubtful; see the notes after them.", "values": {"magnetic_order": "ferromagnetic", "kind_of_order_is_decided_in_this_method": false, "net_moment_μB_per_formula_unit": 5.0, "magnetisation_T": 0.41, "site_moments_μB": {"Mn": 4.2, "U": 0.19}, "with_spin_orbit": {"sizes_of_spin_moments_μB": {"Mn": 4.2, "U": 0.17}, "net_spin_moment_μB_per_formula_unit": 4.98}, "without_it_on_the_same_k_points": {"sizes_of_spin_moments_μB": {"Mn": 4.2, "U": 0.19}, "net_spin_moment_μB_per_formula_unit": 5.0}, "list_of_orders": [{"order": "parallel spins", "energy_meV_per_magnetic_atom": 0}, {"order": "spins opposed in 2/3 of the Mn–Mn pairs at 5.85 Å, half at 5.87 Å and all at 5.92 Å", "energy_meV_per_magnetic_atom": 0.6}, {"order": "spins opposed in 2/3 of the Mn–Mn pairs at 5.85 Å, all at 5.87 Å and none at 5.92 Å", "energy_meV_per_magnetic_atom": 0.7}, {"order": "spins opposed in 1/3 of the Mn–Mn pairs at 5.85 Å, half at 5.87 Å and none at 5.92 Å", "energy_meV_per_magnetic_atom": 3.2}, {"order": "spins opposed in all of the Mn–Mn pairs at 5.85 Å, none at 5.87 Å and none at 5.92 Å", "energy_meV_per_magnetic_atom": 9.2}]}, "structure": {"cell": {"a": 5.836, "b": 5.918, "c": 10.095, "beta": 125.06}, "sites": [["Sr", "4e", 0.239, 0.0408, 0.7485], ["Mn", "2a", 0, 0, 0], ["U", "2d", 0.5, 0, 0.5], ["O", "4e", 0.1719, 0.2031, 0.4578], ["O", "4e", 0.2507, 0.7158, 0.4531], ["O", "4e", 0.3401, 0.0266, 0.2552]], "relaxed_in": "r²SCAN+U (U = 1.7 eV on Mn and 1 eV on uranium)", "starting_structure": "a calculated one from the Materials Project"}, "ground_state": {"method": "r²SCAN+U", "program": "dft", "energy_above_hull_meV_per_atom": 14}, "notes_on_the_results": {"notes": ["By their coarse meshes of k-points, the list's energies can be several meV off.", "The magnetic order is undecided, since the lowest states are too close to rank with confidence. The values are for one of them. The pairs that O bridges at over 140° are Mn–O–U at 4.13 Å (152°) and 4.16 Å (152 to 153°).", "This is the lowest state found from nine collinear starts. The list's distances and energies, per Mn, are from rougher runs with fewer k-points, on the structure relaxed from parallel spins. In the rougher runs, an opposed order at +0.6 meV per Mn has a gap in r²SCAN+U that is 0.11 eV wider than parallel spins'. The list leaves out further states, from +4.5 up."]}}